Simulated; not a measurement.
{"film": "amorphous La₂Si₂O₇", "gas": "Kr", "method": "Plane-wave PAW DFT in VASP 6.6.1, at Γ, in fixed periodic cells with one neutral molecule or atom of the gas. The learned potential PET-MAD-S 1.6, with D3, proposed the sites and paths, and chose the optimiser's steps. Any structure here was then relaxed on r²SCAN+rVV10's own forces, with a cutoff of 400 eV and VASP's standard PAW datasets for most non-metals. Those settings also gave the vibrations, and leave multiple bonds such as N₂'s about 1% too long. Energies are single points at those structures, with more accurate datasets and a cutoff of 600 eV, in r²SCAN+rVV10, rev-vdW-DF2, PBE0-D3(BJ) and r²SCAN. The last lacks long-range dispersion, and any of them may prefer another site or path than the first's. Spin is assumed to be absent. Energies have no zero-point or thermal term, unless they say so.", "cells": "The film is modelled by 6 periodic cells, with no surface, which were chosen from 8 for a low energy, a wide gap and few dangling bonds. First the learned potential PET-MAD-S 1.6 quenched them from the melt at a median of about 70 K/ps, with springs to keep hot anions from pairing. r²SCAN, in an earlier build of our DFT code, then aged each by keeping whichever of over 100 local disturbances lowered it, and r²SCAN+rVV10 relaxed it to zero stress. This case tried 5 of them, with their atoms relaxed again in VASP.", "check_against_measurements": "This case has no verdict of its own. r²SCAN+rVV10's medians, with zero-point energy, were compared with measurements by marks that were set beforehand. For He, Ne, H₂, O₂, Ar and N₂ in plain, melt-quenched amorphous SiO₂ they're 0.07 eV from silica glass's heats of solution on average, and five bind too strongly. That passes the mark of 0.1 eV, but is 64% of their mean size, so it shows little more than that they're small. SiO₂ of ordinary density that was built by bond switching does the same.", "known_errors": "These are in r²SCAN+rVV10, with percentages of the values' mean size. A case's cells scatter by 0.12 eV (33%) on average, as a standard deviation, so a median of five is itself rough. In cells of 22 films, nearly all of light elements, eight k-points, relaxing at the final settings, or single points in a second code (our DFT code) each moved the value by at most 0.006 eV (under 2%) on average, as did eight copies of the cell with one molecule, in the learned potential. A harder search from another seed found a site more than 0.05 eV lower in 1 of 30 cells, by 0.38 eV (57% of that one).", "film_alone": {"atoms_in_a_cell": {"La": 20, "O": 70, "Si": 20}, "density_g_per_cm3": 4.71, "median_gap_at_Γ_eV": {"r²SCAN+rVV10": 4.51, "rev-vdW-DF2": 3.98, "PBE0-D3(BJ)": 6.59, "r²SCAN": 4.6}}, "definitions": "A cell's energy of solution is that of moving one molecule or atom from the vacuum to the lowest site found in that cell, and is negative where it binds. The gas has to stay whole, with no new covalent bond, though it may bind to a metal's ion, and H₂O, NH₃, HF and H₂ to any cation. The potential relaxed it from dozens of starts in each cell, and r²SCAN+rVV10 from the lowest few of those. A real film also has rare sites that cells so small lack, which could hold the first of a gas more tightly. The gas's vibrations are harmonic, with the film held. One whose force constant is negative or under 0.05 eV/Å² is listed as soft, and is raised to that wherever it's used. The film's strain energy is that of its atoms as they stand, with the gas taken away, minus the relaxed film's. Two of the film's atoms count as bonded up to 0.33 Å beyond their covalent radii's sum, but not a metal to a metal, Si or Ge, nor two cations that only share an edge. A bond is listed as broken or made only if their distance also changes by more than 0.5 Å.", "cells_with_a_value": 5, "median_energy_of_solution_eV": {"r²SCAN+rVV10": 0.37, "rev-vdW-DF2": 0.48, "PBE0-D3(BJ)": 0.4, "r²SCAN": 0.75}, "methods_with_dispersion_agree": {"on_the_sign": true, "spread_eV": 0.11, "as_a_percent_of_r²SCAN+rVV10's": 30}, "r²SCAN+rVV10's_median_with_the_gas's_zero-point_energy_eV": 0.39, "by_cell": {"cell 1": {"energy_above_the_free_gas_eV": {"r²SCAN+rVV10": 1.09, "rev-vdW-DF2": 1.24, "PBE0-D3(BJ)": 1.01, "r²SCAN": 1.46}, "r²SCAN+rVV10": {"zero-point_energy_above_the_free_gas's_eV": 0.03, "gas's_wavenumbers_per_cm": [110, 140, 160], "nearest_contacts_Å": "Kr···O 2.70, Kr···O 2.72, Kr···O 2.88, Kr···O 2.93, Kr···O 2.99, Kr···O 3.03", "gas's_Bader_charge": 0.02, "from_its_centre_to_the_untouched_film's_nearest_atom_Å": 2.49, "film's_largest_move_Å": "O 0.33", "film's_strain_energy_eV": 0.43, "film's_bonds_changed": "none", "film's_atoms_within_4_Å_of_that_centre": "O -0.40 2.45 1.07; O 1.45 -1.66 1.60; O -2.75 0.57 0.67; O 1.39 -0.64 -2.50; O 0.05 1.71 -2.45; O -0.72 -2.91 0.45; O 1.92 1.29 2.04; La -0.64 -2.00 -2.27; O -2.48 1.41 -1.66; O -2.77 -1.30 -1.26; Si -3.23 0.19 -0.82; Si 0.41 -2.93 1.61; Si 1.43 0.92 -2.91; La 1.71 2.91 0.02; Si -1.47 1.42 -2.97; O 3.61 0.24 0.30; La 3.01 -2.17 -0.13; La -0.10 1.62 3.35; Si -3.19 0.04 2.13; O 2.62 1.76 -2.23; O -1.50 -0.07 -3.60; O -2.15 0.47 3.26; O 1.47 -3.21 -1.73; Si 3.43 0.77 1.83"}}, "cell 2": {"energy_above_the_free_gas_eV": {"r²SCAN+rVV10": 0.57, "rev-vdW-DF2": 0.64, "PBE0-D3(BJ)": 0.69, "r²SCAN": 0.97}, "r²SCAN+rVV10": {"zero-point_energy_above_the_free_gas's_eV": 0.02, "gas's_wavenumbers_per_cm": [50, 110, 130], "nearest_contacts_Å": "Kr···O 2.88, Kr···O 2.99, Kr···O 3.01, Kr···O 3.12, Kr···O 3.13, Kr···O 3.21", "gas's_Bader_charge": 0.01, "from_its_centre_to_the_untouched_film's_nearest_atom_Å": 2.25, "film's_largest_move_Å": "O 1.34", "film's_strain_energy_eV": 0.49, "part_of_that_which_stays_once_the_film_is_relaxed_without_the_gas_eV": 0.28, "film's_bonds_changed": {"broken": {"La–O": 3}, "made": {"La–O": 3}}, "film's_atoms_within_4_Å_of_that_centre": "O -0.10 0.20 -2.88; O -2.83 -0.99 -0.06; O -0.72 -0.25 2.91; O -2.35 1.16 -1.69; O 0.61 2.18 2.15; O 3.06 -0.79 0.53; O 2.68 1.51 -0.91; La 2.07 0.37 2.45; La 0.74 -2.06 -2.46; Si 3.37 0.05 -0.79; Si -3.41 0.04 -1.17; La -2.96 0.47 2.07; Si -0.57 -1.85 3.10; O -1.68 3.14 1.10; O -1.13 -2.94 2.03; O 3.05 -0.87 -2.12; Si -0.07 3.52 1.52; O 1.13 -1.99 3.12; La 1.24 2.11 -3.03; O -0.74 3.13 -2.27; O 1.18 -3.69 -0.79"}}, "cell 3": {"energy_above_the_free_gas_eV": {"r²SCAN+rVV10": -0.03, "rev-vdW-DF2": 0.08, "PBE0-D3(BJ)": 0.01, "r²SCAN": 0.33}, "r²SCAN+rVV10": {"zero-point_energy_above_the_free_gas's_eV": 0.02, "gas's_wavenumbers_per_cm": [80, 100, 110], "nearest_contacts_Å": "Kr···O 3.01, Kr···O 3.09, Kr···O 3.20, Kr···O 3.20, Kr···La 3.23, Kr···O 3.31", "gas's_Bader_charge": 0.01, "from_its_centre_to_the_untouched_film's_nearest_atom_Å": 2.86, "film's_largest_move_Å": "O 0.35", "film's_strain_energy_eV": 0.1, "film's_bonds_changed": "none", "film's_atoms_within_4_Å_of_that_centre": "O 0.93 0.99 -2.69; O 0.43 2.64 1.54; O 2.56 -1.17 1.51; O 1.23 -2.94 0.26; La -2.89 -1.26 0.68; O -1.22 3.00 -0.72; O -1.91 -2.63 -0.67; O -0.79 -0.97 -3.07; Si -1.01 3.05 0.89; O -1.61 -0.16 2.97; O 2.81 -1.43 -1.24; Si 2.65 -2.18 0.20; La 0.46 -2.80 -2.03; O -2.28 2.19 1.50; La 0.54 1.00 3.35; Si 0.37 -0.09 -3.76; O -1.43 -2.69 2.56"}}, "cell 4": {"energy_above_the_free_gas_eV": {"r²SCAN+rVV10": 0.37, "rev-vdW-DF2": 0.48, "PBE0-D3(BJ)": 0.37, "r²SCAN": 0.75}, "r²SCAN+rVV10": {"zero-point_energy_above_the_free_gas's_eV": 0.02, "gas's_wavenumbers_per_cm": [80, 100, 130], "nearest_contacts_Å": "Kr···O 2.85, Kr···O 3.02, Kr···O 3.03, Kr···O 3.04, Kr···O 3.06, Kr···O 3.17", "gas's_Bader_charge": 0.01, "from_its_centre_to_the_untouched_film's_nearest_atom_Å": 2.61, "film's_largest_move_Å": "O 0.28", "film's_strain_energy_eV": 0.23, "film's_bonds_changed": "none", "film's_atoms_within_4_Å_of_that_centre": "O 1.37 1.93 1.60; O -0.40 0.80 -2.88; O -1.72 -1.96 -1.54; O -0.22 -0.62 2.96; O 2.46 -1.04 -1.49; O -0.39 -3.13 0.35; O -1.33 2.22 1.84; Si -1.88 -2.74 -0.16; O -2.57 1.55 -1.47; O -2.55 -1.87 1.12; La 0.87 -2.73 -1.75; O -0.50 3.06 -1.36; Si -1.29 2.04 -2.40; O 2.71 2.15 -0.71; La 2.18 1.09 -2.58; Si 0.11 2.71 2.35; La 2.04 -0.10 2.98; O 2.02 -2.48 1.87; Si 2.82 2.31 0.87"}}, "cell 5": {"energy_above_the_free_gas_eV": {"r²SCAN+rVV10": 0.33, "rev-vdW-DF2": 0.44, "PBE0-D3(BJ)": 0.4, "r²SCAN": 0.72}, "r²SCAN+rVV10": {"zero-point_energy_above_the_free_gas's_eV": 0.02, "gas's_wavenumbers_per_cm": [60, 100, 120], "nearest_contacts_Å": "Kr···O 3.02, Kr···O 3.06, Kr···O 3.06, Kr···O 3.09, Kr···O 3.18, Kr···La 3.19", "gas's_Bader_charge": 0.0, "from_its_centre_to_the_untouched_film's_nearest_atom_Å": 1.35, "film's_largest_move_Å": "O 2.50", "film's_strain_energy_eV": 0.35, "film's_bonds_changed": {"broken": {"La–O": 20}, "made": {"La–O": 27}}, "film's_atoms_within_4_Å_of_that_centre": "O -1.09 0.43 -2.78; O -0.30 -0.86 2.92; O 2.56 -0.34 1.63; O 2.95 0.31 -0.86; O -2.17 2.30 -0.35; La -3.04 0.16 0.96; O 1.64 2.39 -1.59; O 0.71 -3.16 -0.75; O -2.25 -1.92 -1.75; Si -1.48 -1.10 -3.00; La 1.22 -2.97 1.51; La 2.35 2.41 1.16; Si 3.48 -0.73 0.36; La -0.69 2.78 -2.16; Si 2.61 1.25 -2.16; O -2.13 1.64 2.56; O 0.56 3.68 0.48; O 1.89 0.29 -3.29; O 3.11 -2.23 -0.14; O -0.19 -2.05 -3.29; O 0.50 2.16 3.29; La 2.13 -2.32 -2.44"}}}, "notes_on_the_results": {"doubts": ["At cell 5's lowest site, the film has settled 0.10 eV below its first form, even with the gas taken out, so that energy counts from the settled film."]}, "run_times": ["r²SCAN+rVV10 relaxation and vibrations of the free gas, in VASP (1 atoms): 47 s on 16 vCPUs (AMD EPYC).", "single points in r²SCAN+rVV10, then rev-vdW-DF2, then r²SCAN, then PBE0-D3(BJ), in VASP, 17 runs (1 to 111 atoms): 177 to 8,297 s each on 16 vCPUs (AMD EPYC, Intel Xeon).", "r²SCAN+rVV10 relaxation of the film alone, in VASP, 11 runs (110 atoms): 386 to 3,474 s each on 16 vCPUs (AMD EPYC, Intel Xeon).", "the search for sites and paths with the learned potential PET-MAD-S 1.6, 5 runs (111 atoms): 7,199 to 11,600 s each on 16 vCPUs (AMD EPYC, Intel Xeon).", "r²SCAN+rVV10 relaxation of the gas at a site, in VASP, 10 runs (111 atoms): 545 to 1,314 s each on 16 vCPUs (AMD EPYC, Intel Xeon).", "r²SCAN+rVV10 search for the saddle at a top, in VASP, 47 runs (111 atoms): 825 to 28,061 s each on 16 vCPUs (AMD EPYC, Intel Xeon).", "r²SCAN+rVV10 relaxations from both sides of the highest top, in VASP, 5 runs (111 atoms): 2,114 to 23,260 s each on 16 vCPUs (AMD EPYC, Intel Xeon).", "single points in r²SCAN+rVV10, in VASP, 10 runs (110 atoms): 490 to 2,284 s each on 16 vCPUs (AMD EPYC, Intel Xeon).", "r²SCAN+rVV10 vibrations of the gas in the held film, in VASP, 10 runs (111 atoms): 980 to 7,470 s each on 16 vCPUs (AMD EPYC, Intel Xeon).", "a search for the saddle at a top, in VASP, with no result as it passed its time limit, 3 runs: 28,804 s each on 16 vCPUs (AMD EPYC, Intel Xeon).", "r²SCAN+rVV10 search for the saddle at a top, in VASP, 3 runs (111 atoms): 1,113 to 28,016 s each on 32 vCPUs (AMD EPYC, Intel Xeon).", "a relaxation of the film alone, in VASP, with no result: 4,248 s on 16 vCPUs (Intel Xeon)."]}